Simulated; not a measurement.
{"formula": "CsHoCdTe3", "space_group": "Cmcm", "property": "point defect", "of": {"defect": "Cs on Cd's site"}, "method": {"name": "r²SCAN+rVV10 supercell at one k-point, searched from several starting structures in PBEsol, corrected for its size, and set against HSE06's band edges", "program": "VASP 6.6.1, with our DFT code for the band edges and the permittivity, and pydefect 0.10.1 for the correction"}, "notes": ["Charges from +1 to −1 were calculated, in a supercell of 48 atoms whose images lie 10.7 Å apart. There, at one mean-value k-point, away from Γ, VASP relaxed nine defect structures with PBEsol, and then, with r²SCAN+rVV10, the best at each charge that the defect held. A relaxation stops, often at its first step in the second functional, once it is predicted to gain under 4 meV more in the first or 8 meV in the second, and that gain is counted. One that runs out of steps may have up to 50 meV left. The size correction (after Kumagai and Oba) uses a static permittivity of 7.3 to 14.3 by axis.", "The remaining notes are on the crystal's structure and ground state.", "Ho is calculated as trivalent, with its 4f electrons held in the core, so their moment and levels are left out. Its PAW file is pslibrary's, regenerated with an added f projector that was set by agreement with VASP.", "The gap in r²SCAN+rVV10 is typically 20 to 30% too narrow, by our tests.", "With spin–orbit coupling a gap in r²SCAN+rVV10 is usually too narrow, so it needn't be nearer the real one than the gap without.", "The ground state's values with spin–orbit coupling are our DFT code's without it, plus the changes that VASP finds in r²SCAN, since our DFT code can't add it with our PAW files that hold 4f electrons in the core."], "caution": "Some of these results are doubtful; see the notes after them.", "structure": {"cell": {"a": 4.476, "b": 16.729, "c": 11.731}, "sites": [["Cs", "4c", 0, 0.2512, 0.25], ["Ho", "4a", 0, 0, 0], ["Cd", "4c", 0, 0.5414, 0.25], ["Te", "4c", 0, 0.936, 0.25], ["Te", "8f", 0, 0.3758, 0.5442]], "relaxed_in": "r²SCAN+rVV10", "starting_structure": "a measured one from the Crystallography Open Database"}, "values": {"host_band_gap_eV": 2.19, "stable_charges": null, "transition_levels": [{"charges": "+1/0", "above_valence_band_eV": 0.41, "below_conduction_band_eV": 1.79}, {"charges": "0/-1", "above_valence_band_eV": null, "below_conduction_band_eV": null}], "formation_energy_with_fermi_level_at_valence_band_top_eV": {"+1": 2.36, "0": 2.76, "-1": null}, "formation_energy_with_fermi_level_in_mid_gap_eV": null, "growth_for_these_energies": {"favours_the_defect": "most", "chemical_potentials_from_elements_at_0_K_eV": {"Cs": -2.13, "Cd": -1.03}, "in_equilibrium_with": ["solid CsHoTe₂ (structure by analogy)", "solid Cs₂Te₃ from the Materials Project", "solid Cs₂Cd₃Te₄ from the Materials Project"]}, "opposite_growth": {"chemical_potentials_from_elements_at_0_K_eV": {"Cs": -2.05, "Cd": 0.0}, "in_equilibrium_with": ["elemental Cd", "solid CdTe from the Materials Project", "solid CsHo₃Te₅ from the Materials Project"], "adds_to_formation_energy_eV": 0.96}, "unpaired_electrons": {"+1": 0, "0": 1, "-1": 0}}, "ground_state": {"method": "r²SCAN+rVV10", "program": "our DFT code", "energy_above_hull_meV_per_atom": 0, "magnetic_order_without_4f_moments": "none"}, "notes_on_the_results": {"notes": ["Aligned by the mean electrostatic potential, HSE06's valence-band top lies 0.21 eV below r²SCAN+rVV10's, and its conduction-band bottom 0.15 eV above r²SCAN+rVV10's, whose gap is 1.83 eV with the supercell's settings. These values leave out spin–orbit coupling, which narrows the ground state's gap by 0.25 eV. The 4f electrons of Ho are held in the core, so any band edge, level or trapping that they would bring is left out. Unless it is said below, a deep level stays put while those edges move, so its depth changes by that edge's shift.", "At a charge of −1, it has 3 Te at 3.28 to 3.45 Å, 2 Cs at 3.38 to 3.86 Å, 1 Cd at 3.76 Å and 2 Ho at 3.78 to 3.82 Å, where Cd had 4 Te at 2.78 to 2.85 Å and 2 Ho at 3.75 Å (of which 1 Te is now 4.02 Å away), and lies 1.7 Å off the site, and one Cs atom has moved 0.9 Å away from the defect's site. At a charge of 0, with one unpaired electron and 76% of the atoms' spin on three Te, it has 5 Te at 3.37 to 3.95 Å, 2 Cs at 3.44 to 3.79 Å, 1 Cd at 3.90 Å and 1 Ho at 4.07 Å, where Cd had 4 Te at 2.78 to 2.85 Å and 1 Ho at 3.75 Å, and lies 2.3 Å off the site, and one Cs atom has moved 1.6 Å towards the defect's site. At a charge of +1, it has 5 Te at 3.47 to 4.10 Å, 2 Cs at 3.49 to 3.70 Å, 1 Cd at 4.05 Å and 1 Ho at 4.12 Å, where Cd had 4 Te at 2.78 to 2.85 Å and 1 Ho at 3.75 Å, and lies 2.0 Å off the site, and one Cs atom has moved 1.3 Å away from the defect's site, and two Te have formed a bond of 3.12 Å.", "The following capture's numbers are only for information, and aren't settled, since the energy of one of its two charges isn't. At a charge of 0 the defect can capture an electron from the conduction-band bottom, which frees 1.16 eV. Its luminescence isn't settled, since with the atoms held the charge of −1 came out below its relaxed state, so these numbers are only for information. The relaxation is −0.19 eV within the cell, and −0.10 eV with the correction for its size, which would put the emission's peak at 1.26 eV.", "At a charge of −1 the search missed a lower structure, that of the next charge, so its energy and levels aren't settled. That charge may be the lowest in mid-gap, so the energy there isn't settled.", "These numbers aren't settled, and are only for information. The charges that came out stable are +1, 0 and −1. With the Fermi level at the valence-band top, the formation energy came out at 3.80 eV at a charge of −1. Counted from the valence-band top, the runs put the level (0/−1) at 1.03 eV. In mid-gap the formation energy came out at 2.70 eV.", "At a charge of 0 and +1 it has moved so far that it is really an interstitial beside a vacancy. This Cs has no valence electron left to give once the defect's charge is −1, so at +1 the further holes are on the host's atoms. Only the nearest neighbours are listed, so longer bonds may be left out.", "The remaining notes are on the crystal's structure and ground state.", "The ground state's band edges weren't searched for again with spin–orbit coupling, so its gap with that may be too wide."], "on_the_method": {"known_error": "This sort of defect wasn't checked systematically, but donors' levels deeper than 0.1 eV were 0.4 eV from measured ones on average, and anion vacancies' 0.6 eV; formation energies were 0.5 eV off for Schottky and Frenkel pairs, nearly all in halides, and a like calculation of neutral oxygen vacancies was 0.8 eV off."}}, "run_times": {"this_property": ["Our DFT code, r²SCAN single point, 2 runs (12 atoms): 14 s (24 k-points) and 29 s (120 k-points) on 4 vCPUs (Intel Xeon).", "Our DFT code, r²SCAN single point with band energies (12 atoms, 24 k-points, bands at 48 k-points): 6 s on 16 vCPUs (AMD EPYC).", "Our DFT code, r²SCAN single point with band energies, 2 runs (12 atoms): 20 s (24 k-points, bands at 8 k-points) and 31 s (81 k-points, bands at 4 k-points) on 4 vCPUs (Intel Xeon).", "Our DFT code, HSE06 single point with band energies (12 atoms, 24 k-points, bands at 1 k-point): 2.5 min on 16 vCPUs (AMD EPYC).", "Our DFT code, r²SCAN DFPT Γ-point phonons, permittivity and Born charges with their ground state (12 atoms, 48 k-points, 256-point k-mesh for the field's response in a reduced basis): 9.7 min on 16 vCPUs (AMD EPYC).", "pydefect, finite-size charge corrections, 18 runs: 1 to 5 s each on 4 vCPUs, summing to 42 s.", "Its runs, timed or not, include those on the perfect crystal, and any on an element, but not those behind its hull of competing phases."]}}